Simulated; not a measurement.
{"fragment": "C2H4", "formula": "C2H4", "face": "Co(0001)", "about": "Part of a network of reactions for the thermal atomic layer deposition of Co on itself. The slab was cut from the crystal at rev-vdW-DF2's lattice (a = 2.478, c = 4.003 Å), and is 6.0 Å thick, with its lowest 50% of atoms held. It's a magnet in rev-vdW-DF2, with up to 1.7 μB on an atom, and the learned potentials that proposed its structures take no spin. In rev-vdW-DF2's tests of this slab with Cl, CO and an adatom, a finer k-mesh than the energies' moved an energy of adsorption by up to 0.02 eV (1.2%), a wider cell (where the site was the same) by 0.01 eV (0.7%), and more held layers by 0.02 eV (0.9%), where the percentages are of those energies' mean size. r²SCAN+rVV10 makes the clean slab a stronger magnet than rev-vdW-DF2 does (1.80 μB an atom against 1.67), and can stand apart on it: counted from CH₄ and H₂, it puts a C atom 0.67 eV higher, against at most 0.13 on the pure metals without spin.", "method": "Plane-wave PAW DFT. rev-vdW-DF2 made the structures and vibrations, from starts that learned potentials proposed, and r²SCAN+rVV10, optB88-vdW and RPBE are single points on those structures. optB88-vdW is close kin to rev-vdW-DF2, so their agreement shows little, and RPBE has no dispersion, so it binds large fragments too weakly. A star marks what is adsorbed. Each fragment is alone in its cell on a clean face, where a film that grows is crowded and rough. Energies are electronic, with no zero-point energy unless they say so. The slab is Co64, with its lowest 32 atoms held, in a cell of 0.85 nm² by 22.5 Å, with a dipole correction. Its k-mesh is 2×2 shifted for structures and 3×3 shifted for energies, which are extrapolated from a Gaussian smearing of 0.2 eV. Each energy had a search for lower electronic states. rev-vdW-DF2's also tested for a magnet, and the other methods have spin only where it found one. Free molecules and solids were relaxed in rev-vdW-DF2 too, in cells and meshes of their own, and each method has one cutoff for them and the slab. Atoms count as bonded within 1.22 times the sum of their covalent radii plus 0.1 Å, and hollows of different stacking aren't told apart. Wavenumbers are with the slab held still, so by the reduced mass the stretch of a bond to one of its atoms is too low, by up to about half where that atom is much the lighter.", "search": "The learned potential PET-MAD relaxed 40 starts, which were made by docking it at random sites. It then tried 16 changes to the lowest. Another learned potential relaxed 96 more starts. DFT relaxed 5 of the proposed structures.", "known_errors": ["Against 9 binding energies of H, O and small molecules on Ru, Rh and Ir, derived from measurements, the mean absolute error was 0.33 eV (29% of the mean size) in rev-vdW-DF2, 0.49 (43%) in r²SCAN+rVV10, 0.33 (29%) in optB88-vdW and 0.29 (25%) in RPBE. In rev-vdW-DF2, all of them were too strong. RPBE's error is mostly that of NH₃ and two alkanes, which it binds too weakly or not at all. In rev-vdW-DF2, 7 differences between them of over 0.2 eV (0.61 on average) were 25% off, and 100% had the right sign. So rev-vdW-DF2 missed our pass mark (0.2 eV and 25%, with differences under 50% off and 85% right in sign). Trends between faces are barely tested. No measured case had a halogen, a precursor or a large ligand, or was on Mo or a compound.", "A random 75 early fragments were searched again, about three times as hard and from another seed. In rev-vdW-DF2 that found a state over 0.1 eV lower (3% of a mean formation energy) in 6 of them, by at most 0.8 eV. The larger ones among them had had about 50 to 65 starts on PET-MAD, where later ones have 112."], "adsorption_energy_eV": {"reaction": "C2H4(g) → C2H4*", "rev-vdW-DF2": -1.15, "r²SCAN+rVV10": -1.33, "optB88-vdW": -1.04, "RPBE": -0.28, "range": "1.05 eV, 111% of their mean size (0.29 eV without RPBE)", "signs": "agree"}, "formation_energy_eV": {"reaction": "2 CH4(g) → C2H4* + 2 H2(g)", "rev-vdW-DF2": 1.2, "r²SCAN+rVV10": 1.29, "optB88-vdW": 1.27, "RPBE": 2.15, "range": "0.95 eV, 64% of their mean size (0.09 eV without RPBE)", "signs": "agree"}, "desorption": {"about": "Whole, by detailed balance with an ideal gas, assuming that every collision sticks with no barrier, on 15 sites a nm². It may react sooner. The adsorbate's atoms vibrate harmonically on a rigid slab, with imaginary modes and those under 50 cm⁻¹ raised to that, which understates the entropy of what is loosely bound.", "°C": [200, 300, 400], "rev-vdW-DF2_zero_point_change_on_adsorbing_eV": 0.01, "free_energy_of_adsorption_at_10_Pa_eV": {"rev-vdW-DF2": [0.03, 0.28, 0.53], "r²SCAN+rVV10": [-0.14, 0.1, 0.35], "optB88-vdW": [0.14, 0.39, 0.63]}, "log10_rate_constant_per_s": {"rev-vdW-DF2": [4.5, 6.6, 8.0], "r²SCAN+rVV10": [2.7, 5.1, 6.7], "optB88-vdW": [5.7, 7.6, 8.9], "range": [3.0, 2.5, 2.2]}, "unbound_at_this_structure_or_too_weakly_bound_for_a_rate_in": ["RPBE"]}, "in_rev-vdW-DF2": {"bonded": "C to 1 Co; C to 3 Co", "bonds_to_the_slab_Å": {"C1–Co(s)": [2.0], "C4–Co(s)": [2.09, 2.23, 2.23]}, "own_bonds_Å": {"C1–H2": 1.09, "C1–H3": 1.09, "C1–C4": 1.45, "C4–H5": 1.12, "C4–H6": 1.12}, "bader_charge_e": -0.32, "bader_charges_e": {"C1": -0.14, "H2": 0.04, "H3": 0.04, "C4": -0.3, "H5": 0.02, "H6": 0.02}, "work_function_eV": {"clean": 5.21, "with_it": 4.62}, "d_band_centre_of_the_bonded_atoms_when_clean_eV": -1.39, "moment_of_the_cell_μB": {"clean": 106.89, "with_it": 106.04}, "largest_move_of_a_slab_atom_Å": 0.11, "wavenumbers_cm-1": "91 139 230 322 414 627 740 877 881 1020 1086 1165 1289 1413 2668 2732 3002 3080", "poses_and_their_eV_above_it_on_the_structures_mesh": [["C to 1 Co; C to 3 Co", 0.0], ["C to 2 Co (×2)", 0.01], ["C to 1 Co; C to 3 Co", 0.02]], "structure_Å": "C1 0.00 0.00 2.11; H2 -0.83 0.57 2.54; H3 0.12 -1.00 2.53; C4 1.19 0.71 1.70; H5 1.23 1.80 1.98; H6 2.16 0.22 1.96; Co(s) 0.01 0.04 0.11; Co(s) 2.51 0.04 0.03; Co(s) 1.26 2.20 0.03"}, "run_times": ["a search for a fragment's poses with the learned potential PET-MAD (70 atoms): 160 s on 16 vCPUs (Intel Xeon).", "relaxations with a learned potential, and not DFT (70 atoms): 10 s on one shared H100.", "rev-vdW-DF2 relaxation of a slab, 6 runs (64 to 70 atoms): 82 to 243 s each on 16 vCPUs (AMD EPYC, Intel Xeon).", "rev-vdW-DF2 single point on a slab, with a search for lower electronic states, 3 runs (64 to 70 atoms): 138 to 294 s each on 16 vCPUs (Intel Xeon).", "r²SCAN+rVV10 single point on a slab, with a search for lower electronic states, 2 runs (64 to 70 atoms): 241 to 376 s each on 16 vCPUs (AMD EPYC).", "optB88-vdW single point on a slab, with a search for lower electronic states, 2 runs (64 to 70 atoms): 201 to 277 s each on 16 vCPUs (Intel Xeon).", "RPBE single point on a slab, with a search for lower electronic states, 2 runs (64 to 70 atoms): 124 to 127 s each on 16 vCPUs (AMD EPYC).", "rev-vdW-DF2 force constants of an adsorbate by finite differences in the DFT code (70 atoms): 623 s on 16 vCPUs (AMD EPYC)."]}